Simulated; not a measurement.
{"property": "cleavage", "host": "Y", "host_structure": "hcp", "plane": "(1 0 -1 1)", "series": ["The cleavage of hcp Y", "The cleavage of hcp crystals on (1 0 -1 1)"], "definition": "The work of separation is the energy to part the crystal at a cut, per unit area, and so is the sum of the two new faces' energies. The rigid one moves the two sides apart with no atom relaxed, and the traction is its slope with the opening. The cut is the one with the lowest relaxed work that was found in the plane's own cell, and the lowest work also counts any wider cell that was searched. Griffith's toughness is the stress intensity at which a sharp mode-I crack on this plane releases the lowest work, by anisotropic elasticity in plane strain. It is given as a range over the directions of the crack's front. It leaves out lattice trapping and plastic flow, so a ductile metal's real toughness is far higher. The z axis is the plane's normal, so a slab's upper face is (1 0 -1 1).", "method": "r²SCAN in VASP 6.6.1 (a patched build), on 12 atoms that are 16.7 Å thick, in a cell of 3.69 × 6.78 Å at 74°, with about 12.5 Å of vacuum once they're apart. The learned potential PET-MAD ranked 3 cuts of the plane's own cell, and searched the lowest for other forms, in 66 relaxations from shakes and bursts of heat. It searched 2 doubled cells and the 2×2 one likewise, for reconstructions and stepped cuts, in 397 more. r²SCAN then relaxed the starts that are listed, and every value and structure here is DFT's. No atom was added or removed, and a reconstruction of a longer period would be missed. Proposed forms in which a layer peels off, or a whole dense plane of a clean face slides onto other sites, were left out, since in a metastable crystal they begin another phase. The slab's middle, with 4 of its atoms, was held as in the crystal. The rest was relaxed on 48 k-points, and the energy is on 125 k-points, with Methfessel–Paxton smearing of 0.16 eV and, where its faces differ, a dipole correction. A relaxation had that only if the slab has a gap and its two vacuum levels differ by over 1 eV. The closed cell has the same points in the plane, and its cut was opened by lengthening its third vector, with fewer points along that as it opens, which can move the curve's tail by up to 3% of the work. All values are from plane waves to 600 eV and the PAW dataset Y_sv. Stresses were corrected for the basis's Pulay stress. The clean cells were run without spin. PBEsol, RPBE and r²SCAN+rVV10 repeated the key energies, and the traction at r²SCAN's peak, as single points on its structures, strained to their own lattices, but for r²SCAN+rVV10, which is on r²SCAN's. The other functionals had the starting moments of r²SCAN's magnetic states, and tried no others. Bader's charges aren't given, since this crystal's density seems to have maxima between its atoms, each of which critic2 gives to one neighbour by chance. Neighbours are listed out to 4.34 Å, or to 1.22 times the nearest one's distance if that is more, and gaps are those on the k-mesh. There is no spin–orbit coupling, zero-point motion or temperature.", "known_errors": "The main method missed its check against published measurements, most of them taken from abstracts or at second hand: Griffith's toughness was off by 64% (1.3 MPa√m) at the median of 12 measured planes of metallic crystals, and too low in 9, as plastic flow adds to the real one, and the order was right in 60% of the pairs whose measurements differ by over 30%. The plane of lowest toughness was one that is seen to cleave most readily in 36 of 47 crystals. In a sample of planes, a finer k-mesh or a thicker slab moved the work by under 1%, but by 3% where a face reconstructs deeply. Single points in a second code, our DFT code, on the same structures gave most works within 2%, and all within about 4%. With dispersion a slab still attracts its images: twice the vacuum raised such functionals' works by up to 0.013 J/m², which is 3% of a layered crystal's. A harder search of the wider cells was then added wherever a wider form competes, except in metallic elements, but such a plane may have a still lower one. The traction is that of the cut of the lowest rigid work, and on the learned potential another cut's peak is over 10% lower in 4% of planes.", "doubts": ["r²SCAN gives the unstrained Y moments of up to 0.39 μB, which lower it by 30 meV an atom. It isn't a ferromagnet, so that was taken as the functional's error, and its own atoms were given no moments."], "rigid_work_of_separation_J_per_m2": {"r2SCAN": 2.18, "PBEsol": 2.25, "RPBE": 1.875, "r2SCAN+rVV10": 2.4}, "relaxed_work_of_separation_J_per_m2": {"r2SCAN": 2.11, "PBEsol": 2.19, "RPBE": 1.81, "r2SCAN+rVV10": 2.33}, "agreement_on_the_lowest_work": "The methods span 0.52 J/m², or 25% of their mean size.", "peak_traction_GPa": {"r2SCAN": 8.8, "PBEsol": 9.25, "RPBE": 7.8, "r2SCAN+rVV10": 9.23}, "agreement_on_the_traction": "The methods span 1.45 GPa, or 17% of their mean size.", "opening_at_the_peak_r2SCAN_ang": 0.96, "Griffith_toughness_r2SCAN_MPa_sqrt_m": [0.37, 0.377], "stiffness_along_the_normal_r2SCAN_GPa": 73, "cut": {"bonds_broken_in_the_cell": "3 Y–Y of 3.55 Å, 4 Y–Y of 3.69 Å", "outermost_atoms": "1 Y on both faces", "gap_between_its_atomic_planes_ang": 2.32, "bonds_broken_per_nm2": 29.1, "rigid_work_per_broken_bond_r2SCAN_eV": 0.47}, "perfect_crystal_r2SCAN": {"space_group": "P6_3/mmc (194)", "conventional_cell_to_which_the_indices_refer": {"a_ang": 3.686, "c_ang": 5.694, "gamma": 120.0}, "atoms": [{"element": "Y", "neighbours_ang": "6 Y at 3.555, 6 Y at 3.686"}]}, "rigid_opening_r2SCAN": {"columns": ["opening_ang", "energy_J_per_m2", "traction_GPa"], "rows": ["0 | 0.0 | 0.01", "0.15 | 0.025 | 3.14", "0.3 | 0.091 | 5.44", "0.45 | 0.185 | 7.03", "0.6 | 0.299 | 8.02", "0.8 | 0.467 | 8.67", "0.96 | 0.607 | 8.8", "1.05 | 0.686 | 8.77", "1.4 | 0.985 | 8.16", "1.9 | 1.355 | 6.57", "2.6 | 1.731 | 4.25", "3.6 | 2.019 | 1.76", "apart | 2.176 | –"]}, "starts_on_the_coarser_mesh_r2SCAN": [{"start": "the rigid cut", "work_J_per_m2": 2.11, "ended": "as the one given"}, {"start": "the rigid cut", "cut": {"bonds_broken_in_the_cell": "5 Y–Y of 3.55 Å, 4 Y–Y of 3.69 Å", "outermost_atoms": "1 Y on both faces", "gap_between_its_atomic_planes_ang": 0.46}, "work_J_per_m2": 2.57}, {"start": "a shake of the best", "work_J_per_m2": 2.11}], "relaxed_slab_r2SCAN": {"work_function_eV": 3.17, "outermost_atoms_of_either_face": [{"element": "Y", "depth_ang": 0.0, "moved_outwards_ang": -0.15, "moved_sideways_ang": 0.01, "neighbours_ang": "1 Y at 3.408, 2 Y at 3.506, 2 Y at 3.554, 1 Y at 3.594, 2 Y at 3.686"}, {"element": "Y", "depth_ang": 0.4, "moved_outwards_ang": -0.08, "moved_sideways_ang": 0.05, "neighbours_ang": "2 Y at 3.485, 2 Y at 3.506, 3 Y at 3.597, 2 Y at 3.686"}], "structure": {"cell_ang": [[3.686, 0.0, 0.0], [1.843, 6.528, 0.0], [0.0, 0.0, 26.9]], "atoms_ang": ["Y 0.000 -2.679 6.397", "Y 0.000 0.893 6.798", "Y 1.843 -1.093 8.990", "Y 1.843 2.414 9.489", "Y 3.686 0.436 11.819", "Y 3.686 3.960 12.283", "Y 5.529 1.997 14.603", "Y 5.529 5.521 15.067", "Y 7.371 3.543 17.397", "Y 7.371 7.050 17.896", "Y 9.214 5.065 20.087", "Y 9.214 8.637 20.488"]}}, "run_times": ["r²SCAN relaxation of the crystal, in VASP (2 atoms): 775 s on 16 vCPUs (AMD EPYC).", "a search of cuts and their faces on the learned potential PET-MAD (12 atoms): 109 s on 16 vCPUs (AMD EPYC).", "r²SCAN relaxation of a slab, in VASP, 2 runs (12 atoms): 556 to 3,448 s each on 16 vCPUs (AMD EPYC, Intel Xeon).", "r²SCAN relaxation of a slab, from a shake, in VASP (12 atoms): 1,281 s on 16 vCPUs (AMD EPYC).", "r²SCAN single point of a slab, in VASP, 4 runs (12 atoms): 327 to 959 s each on 16 vCPUs (AMD EPYC, Intel Xeon).", "r²SCAN single point of the closed cell, in VASP (12 atoms): 673 s on 16 vCPUs (Intel Xeon).", "r²SCAN single point of a partly opened cut, in VASP, 11 runs (12 atoms): 670 to 965 s each on 16 vCPUs (AMD EPYC).", "PBEsol relaxation of the crystal, in VASP (2 atoms): 134 s on 16 vCPUs (Intel Xeon).", "PBEsol single point of the closed cell, in VASP (12 atoms): 233 s on 16 vCPUs (AMD EPYC).", "PBEsol single point of a slab, in VASP, 2 runs (12 atoms): 190 to 326 s each on 16 vCPUs (AMD EPYC).", "PBEsol single point of a partly opened cut, in VASP (12 atoms): 285 s on 16 vCPUs (AMD EPYC).", "RPBE relaxation of the crystal, in VASP (2 atoms): 79 s on 16 vCPUs (Intel Xeon).", "RPBE single point of the closed cell, in VASP (12 atoms): 342 s on 16 vCPUs (AMD EPYC).", "RPBE single point of a slab, in VASP, 2 runs (12 atoms): 208 to 405 s each on 16 vCPUs (AMD EPYC).", "RPBE single point of a partly opened cut, in VASP (12 atoms): 472 s on 16 vCPUs (AMD EPYC).", "r²SCAN+rVV10 single point of the closed cell, in VASP (12 atoms): 563 s on 16 vCPUs (AMD EPYC).", "r²SCAN+rVV10 single point of a slab, in VASP, 2 runs (12 atoms): 658 to 780 s each on 16 vCPUs (AMD EPYC).", "r²SCAN+rVV10 single point of a partly opened cut, in VASP (12 atoms): 878 s on 16 vCPUs (AMD EPYC).", "a search of faces in a wider cell on the learned potential PET-MAD, 3 runs (24 to 48 atoms): 122 to 618 s each on 16 vCPUs (AMD EPYC, Intel Xeon).", "r²SCAN phonons and stiffness of the unstrained crystal, in VASP (36 atoms): 7,077 s on 32 vCPUs (AMD EPYC)."]}